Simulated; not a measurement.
{"formula": "Hf4Fe2AsP", "space_group": "Pm", "property": "relaxed structure and formation energy", "method": {"name": "r²SCAN", "program": "dft", "known_error": "On magnetic metals in our tests, it missed measured formation enthalpies by 0.08 eV per atom and volumes by 2% on average. Its competing phases and elements may have used any of our builds. Put on one zero, their energies agreed within 0.13 meV per atom in nine of ten, but about one magnetic run in fifty ended in another state."}, "notes": ["A learned potential took the relaxation's first steps, and DFT finished it. No distortion of lower symmetry was looked for, except any that an order of spins or orbitals brings, so the crystal may be unstable against one.", "The values with spin–orbit coupling rest on a further run, with no atom moved and the spins started along c. All the others leave it out.", "The hull is built from a list of measured and predicted phases of these elements, in the same method. Most of those were relaxed by a learned potential and then loosely by DFT, which in a few left the potential's cell as it was.", "In our tests the cohesive energies of 22 transition metals missed by 0.4 eV per atom on average, and a compound carries its elements' errors in proportion.", "The states at the Fermi level are averaged over about 0.1 eV.", "A label such as Hf1 counts that element's sites, in the structure's order.", "Our list of phases has no other structure of this formula, so none was compared.", "r²SCAN puts the magnetic metals Cr, Fe and Co too low in energy beside many of their compounds, so one that has been made can seem unstable, most of all where that element is among its competing phases. In our tests, the formation energies of CoSb, Co₂P, Zr₂Co, HfCo₂, FeGe, FeSi and Cr₃Si lay about 0.1 to 0.2 eV per atom above measured ones, but those of Pt's alloys with Cr or Fe (CrPt₃, FePt, FePt₃ and Fe₃Pt) lay about as far below.", "r²SCAN can give a metal moments that are too large, or that the real one lacks, and can choose the wrong order."], "caution": "Some of these results are doubtful; see the notes after them.", "values": {"formation_energy_eV_per_atom": -0.687, "energy_above_hull_meV_per_atom": 123, "cohesive_energy_eV_per_atom": 5.82, "band_gap_eV": 0.0, "states_at_fermi_level_per_eV_per_atom": 0.4, "unenhanced_sommerfeld_coefficient_mJ_per_K2_per_mol_of_atoms": 0.94, "density_g_per_cm3": 11.38, "volume_Å3_per_atom": 17.0, "magnetic_order": "ferrimagnetic", "kind_of_order_is_decided_in_this_method": false, "net_moment_μB_per_formula_unit": 0.03, "formation_energy_with_spin_orbit_eV_per_atom": -0.689, "band_gap_with_spin_orbit_eV": 0.0, "states_at_fermi_level_with_spin_orbit_per_eV_per_atom": 0.41, "dimensions_of_bonding": 3, "is_polar": true, "nearest_neighbours_Å": {"Fe–P": 2.34, "Fe–As": 2.41, "Hf–Fe": 2.62}, "neighbours": {"Hf1": "4 Fe (2 at 2.71, 1 at 2.75 and 1 at 2.96 Å), 2 P at 2.72 Å, 1 As at 2.95 Å and 8 Hf at 3.27 to 3.54 Å", "Hf2": "3 Fe (2 at 2.65 and 1 at 2.86 Å), 2 P at 2.72 Å, 2 As at 2.75 and 2.92 Å and 8 Hf at 3.31 to 3.54 Å", "Hf3": "3 Fe (2 at 2.62 and 1 at 3.02 Å), 2 P at 2.74 and 2.88 Å, 2 As at 2.78 Å and 8 Hf at 3.30 to 3.54 Å", "Hf4": "4 Fe (1 at 2.67, 2 at 2.68 and 1 at 3.07 Å), 2 As at 2.77 Å, 1 P at 2.87 Å and 8 Hf at 3.27 to 3.54 Å", "Fe1": "2 P at 2.34 Å (99° apart) and 7 Hf at 2.62 to 2.96 Å", "Fe2": "2 As at 2.41 Å (95° apart) and 7 Hf at 2.65 to 3.07 Å", "As": "2 Fe at 2.41 Å (95° apart) and 7 Hf at 2.75 to 2.95 Å", "P": "2 Fe at 2.34 Å (99° apart) and 7 Hf at 2.72 to 2.88 Å"}, "shortest_distances_of_other_pairs_Å": {"Fe–Fe": 3.54}, "lowest_mixture_of_other_formulas": [{"formula": "HfFe2", "space_group": "Fd-3m", "share_of_atoms": 0.375, "formation_energy_eV_per_atom": -0.256, "structure_is_from": "the Materials Project"}, {"formula": "Hf2As", "space_group": "Pnnm", "share_of_atoms": 0.25, "formation_energy_eV_per_atom": -0.904, "structure_is_from": "the Materials Project"}, {"formula": "Hf3P2", "space_group": "Pnma", "share_of_atoms": 0.208, "formation_energy_eV_per_atom": -1.26, "structure_is_from": "the Materials Project"}, {"formula": "Hf2AsP", "space_group": "P6_3/mmc", "share_of_atoms": 0.167, "formation_energy_eV_per_atom": -1.352, "structure_is_by_analogy": true}], "energy_above_that_mixture_meV_per_atom": 123}, "structure": {"cell": {"a": 5.3, "b": 3.545, "c": 7.637, "beta": 108.63}, "sites": [["Hf", "1a", 0, 0, 0], ["Hf", "1a", 0.4858, 0, 0.4987], ["Hf", "1b", 0.0759, 0.5, 0.6552], ["Hf", "1b", 0.5478, 0.5, 0.13], ["Fe", "1a", 0.4104, 0, 0.8529], ["Fe", "1b", 0.1595, 0.5, 0.2826], ["As", "1a", 0.9054, 0, 0.36], ["P", "1b", 0.6486, 0.5, 0.7826]], "relaxed_in": "r²SCAN", "before_relaxation": {"source": "a calculated one from the Open Quantum Materials Database", "space_group": "Pm", "cell": {"a": 5.245, "b": 3.645, "c": 7.432, "beta": 109.31}, "sites": [["Hf", "1a", 0, 0, 0], ["Hf", "1a", 0.4604, 0, 0.479], ["Hf", "1b", 0.0763, 0.5, 0.656], ["Hf", "1b", 0.5235, 0.5, 0.1142], ["Fe", "1a", 0.4027, 0, 0.8409], ["Fe", "1b", 0.1416, 0.5, 0.2759], ["As", "1a", 0.8925, 0, 0.351], ["P", "1b", 0.6344, 0.5, 0.774]]}}, "notes_on_the_results": {"notes": ["Another order lies about as low in the rougher runs, and the net moment is small, so the kind of order isn't decided.", "Through its 1 As and 2 P, Hf1 shares edges with 3 Hf, and corners with 12 Hf (Hf–P/As–Hf 75 to 153°). Through their 2 As and 2 P, Hf2 and Hf3 each share edges with 5 Hf, and corners with 14 Hf (Hf–As/P–Hf 75 to 154°). Through its 2 As and 1 P, Hf4 shares edges with 3 Hf, and corners with 12 Hf (Hf–As/P–Hf 77 to 154°). That count leaves out Fe.", "The formation energy is relative to hcp Hf, ferromagnetic bcc Fe, black As (not its usual form) and black P (measured enthalpies usually start from red P or else from white P, which lies higher)."]}, "run_times": {"relaxation_and_ground_state": ["The learned potential PET-OMat, first guess at the structure, which DFT may not use (8 atoms): 8 s on 4 vCPUs (Intel Xeon).", "r²SCAN single point, 2 runs (8 atoms): 21 s (80 k-points, spin-polarised) and 57 s (324 k-points, light settings) on 4 vCPUs (Intel Xeon).", "r²SCAN single point, 22 runs (spin-polarised): from 9 s (8 atoms, 360 k-points, light settings) to 80 s (16 atoms, 180 k-points, light settings) on 16 vCPUs, summing to 15 min.", "r²SCAN relaxation, 4 runs (spin-polarised): from 42 s (8 atoms, 280 k-points, 5 steps) to 3.5 min (16 atoms, 144 k-points, 7 steps) on 16 vCPUs (Intel Xeon), summing to 7.4 min.", "r²SCAN single point with band energies (8 atoms, 672 k-points, bands at 465 k-points, spin-polarised): 2.5 min on 16 vCPUs (Intel Xeon).", "r²SCAN single point with density of states (8 atoms, 150 k-points, 1,200-point k-mesh for the density of states, spin-polarised): 44 s on 16 vCPUs (Intel Xeon).", "r²SCAN+SOC single point with density of states (8 atoms, 150 k-points, 1,200-point k-mesh for the density of states): 2.6 min on 16 vCPUs (Intel Xeon).", "Together these used 7.6 vCPU-hours."]}}